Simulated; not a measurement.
{"series": "insertion in a surface bond, as the crystal changes (reaction: GaCl(g) + H* → GaHCl*; face: (000-1); cover of the other sites: H; at a surface N atom, with one top atom in four uncovered)", "what_changes": "the crystal", "about": "These values are gathered from the members' own records, and the series may have further members that aren't given here. A pair of members is compared in the methods that have both. The methods disagree on it if two put it in opposite orders, each by more than any stated margin, and it's otherwise too close to tell if one is within that margin. Signs are counted likewise. A percentage is null where the mean size is within the margin. Agreement between methods doesn't show that they're right.", "quantities": [{"quantity": "the barrier from the lowest earlier minimum on the surface to the saddle, in eV", "methods_and_checks": ["Plane-wave PAW DFT on slabs in the DFT code, with no zero-point terms. A learned potential proposed the structures, r²SCAN+rVV10 converged them, and any other method is a single point on those. This sort of step hasn't been checked against measurements. Where 17 of our saddles' energies from the gas were set against experiments, mostly for small molecules on silicon and metals, r²SCAN+rVV10 was off by 0.38 eV on average (70% of their mean size), and too low in 16. On the same structures the error was 0.30 eV (55%) in rev-vdW-DF2, 0.28 eV (51%) in RPBE. RPBE has no dispersion term, so can put a state that dispersion binds, as it does a large adsorbed molecule, far too high. The methods' agreement is therefore also counted without it."], "members": [{"member": "GaN", "r²SCAN+rVV10": 1.77, "HSE06-D3(BJ)": 1.95, "rev-vdW-DF2": 1.81, "RPBE": 1.77, "ωB97M-V": 2.12}, {"member": "InN", "r²SCAN+rVV10": 1.88, "HSE06-D3(BJ)": 2.05, "rev-vdW-DF2": 1.87, "RPBE": 1.81}], "agreement": {"margin": 0.03, "all methods but RPBE": {"on_each_member's_sign": {"agree": 2, "disagree": 0}, "on_each_pair's_order": {"agree": 1, "disagree": 0}}, "all methods": {"on_each_member's_sign": {"agree": 2, "disagree": 0}, "on_each_pair's_order": {"agree": 1, "disagree": 0}}, "HSE06-D3(BJ) against r²SCAN+rVV10": {"on_each_member's_sign": {"agree": 2, "disagree": 0}, "on_each_pair's_order": {"agree": 1, "disagree": 0}, "mean_difference": 0.175, "mean_absolute_difference_as_percent_of_the_mean_size": 9.6, "mean_absolute_difference_in_changes_between_members_as_percent_of_their_mean_size": 9.1}, "rev-vdW-DF2 against r²SCAN+rVV10": {"on_each_member's_sign": {"agree": 2, "disagree": 0}, "on_each_pair's_order": {"agree": 1, "disagree": 0}, "mean_difference": 0.015, "mean_absolute_difference_as_percent_of_the_mean_size": 1.4, "mean_absolute_difference_in_changes_between_members_as_percent_of_their_mean_size": 45.5}, "RPBE against r²SCAN+rVV10": {"on_each_member's_sign": {"agree": 2, "disagree": 0}, "on_each_pair's_order": {"agree": 1, "disagree": 0}, "mean_difference": -0.035, "mean_absolute_difference_as_percent_of_the_mean_size": 1.9, "mean_absolute_difference_in_changes_between_members_as_percent_of_their_mean_size": 63.6}}}, {"quantity": "the largest rise on the whole way from the reactants to the products, any desorption included, in eV", "methods_and_checks": ["Plane-wave PAW DFT on slabs in the DFT code, with no zero-point terms. A learned potential proposed the structures, r²SCAN+rVV10 converged them, and any other method is a single point on those. This sort of step hasn't been checked against measurements. Where 17 of our saddles' energies from the gas were set against experiments, mostly for small molecules on silicon and metals, r²SCAN+rVV10 was off by 0.38 eV on average (70% of their mean size), and too low in 16. On the same structures the error was 0.30 eV (55%) in rev-vdW-DF2, 0.28 eV (51%) in RPBE. RPBE has no dispersion term, so can put a state that dispersion binds, as it does a large adsorbed molecule, far too high. The methods' agreement is therefore also counted without it."], "members": [{"member": "GaN", "r²SCAN+rVV10": 1.77, "HSE06-D3(BJ)": 1.95, "rev-vdW-DF2": 1.81, "RPBE": 1.77, "ωB97M-V": 2.12}, {"member": "InN", "r²SCAN+rVV10": 1.88, "HSE06-D3(BJ)": 2.05, "rev-vdW-DF2": 1.87, "RPBE": 1.81}], "agreement": {"margin": 0.03, "all methods but RPBE": {"on_each_member's_sign": {"agree": 2, "disagree": 0}, "on_each_pair's_order": {"agree": 1, "disagree": 0}}, "all methods": {"on_each_member's_sign": {"agree": 2, "disagree": 0}, "on_each_pair's_order": {"agree": 1, "disagree": 0}}, "HSE06-D3(BJ) against r²SCAN+rVV10": {"on_each_member's_sign": {"agree": 2, "disagree": 0}, "on_each_pair's_order": {"agree": 1, "disagree": 0}, "mean_difference": 0.175, "mean_absolute_difference_as_percent_of_the_mean_size": 9.6, "mean_absolute_difference_in_changes_between_members_as_percent_of_their_mean_size": 9.1}, "rev-vdW-DF2 against r²SCAN+rVV10": {"on_each_member's_sign": {"agree": 2, "disagree": 0}, "on_each_pair's_order": {"agree": 1, "disagree": 0}, "mean_difference": 0.015, "mean_absolute_difference_as_percent_of_the_mean_size": 1.4, "mean_absolute_difference_in_changes_between_members_as_percent_of_their_mean_size": 45.5}, "RPBE against r²SCAN+rVV10": {"on_each_member's_sign": {"agree": 2, "disagree": 0}, "on_each_pair's_order": {"agree": 1, "disagree": 0}, "mean_difference": -0.035, "mean_absolute_difference_as_percent_of_the_mean_size": 1.9, "mean_absolute_difference_in_changes_between_members_as_percent_of_their_mean_size": 63.6}}}, {"quantity": "the saddle's energy from the gas, in eV", "methods_and_checks": ["Plane-wave PAW DFT on slabs in the DFT code, with no zero-point terms. A learned potential proposed the structures, r²SCAN+rVV10 converged them, and any other method is a single point on those. This sort of step hasn't been checked against measurements. Where 17 of our saddles' energies from the gas were set against experiments, mostly for small molecules on silicon and metals, r²SCAN+rVV10 was off by 0.38 eV on average (70% of their mean size), and too low in 16. On the same structures the error was 0.30 eV (55%) in rev-vdW-DF2, 0.28 eV (51%) in RPBE. RPBE has no dispersion term, so can put a state that dispersion binds, as it does a large adsorbed molecule, far too high. The methods' agreement is therefore also counted without it."], "members": [{"member": "GaN", "r²SCAN+rVV10": 0.21, "HSE06-D3(BJ)": 0.27, "rev-vdW-DF2": 0.5, "RPBE": 1.11, "ωB97M-V": 0.62}, {"member": "InN", "r²SCAN+rVV10": 0.07, "HSE06-D3(BJ)": 0.17, "rev-vdW-DF2": 0.4, "RPBE": 0.98}], "agreement": {"margin": 0.03, "all methods but RPBE": {"on_each_member's_sign": {"agree": 2, "disagree": 0}, "on_each_pair's_order": {"agree": 1, "disagree": 0}}, "all methods": {"on_each_member's_sign": {"agree": 2, "disagree": 0}, "on_each_pair's_order": {"agree": 1, "disagree": 0}}, "HSE06-D3(BJ) against r²SCAN+rVV10": {"on_each_member's_sign": {"agree": 2, "disagree": 0}, "on_each_pair's_order": {"agree": 1, "disagree": 0}, "mean_difference": 0.08, "mean_absolute_difference_as_percent_of_the_mean_size": 57.1, "mean_absolute_difference_in_changes_between_members_as_percent_of_their_mean_size": 28.6}, "rev-vdW-DF2 against r²SCAN+rVV10": {"on_each_member's_sign": {"agree": 2, "disagree": 0}, "on_each_pair's_order": {"agree": 1, "disagree": 0}, "mean_difference": 0.31, "mean_absolute_difference_as_percent_of_the_mean_size": 221.4, "mean_absolute_difference_in_changes_between_members_as_percent_of_their_mean_size": 28.6}, "RPBE against r²SCAN+rVV10": {"on_each_member's_sign": {"agree": 2, "disagree": 0}, "on_each_pair's_order": {"agree": 1, "disagree": 0}, "mean_difference": 0.905, "mean_absolute_difference_as_percent_of_the_mean_size": 646.4, "mean_absolute_difference_in_changes_between_members_as_percent_of_their_mean_size": 7.1}}}, {"quantity": "the adsorption energy, in eV", "methods_and_checks": ["Plane-wave PAW DFT on slabs in the DFT code, with no zero-point terms. A learned potential proposed the structures, r²SCAN+rVV10 converged them, and any other method is a single point on those. This sort of step hasn't been checked against measurements. Where 17 of our saddles' energies from the gas were set against experiments, mostly for small molecules on silicon and metals, r²SCAN+rVV10 was off by 0.38 eV on average (70% of their mean size), and too low in 16. On the same structures the error was 0.30 eV (55%) in rev-vdW-DF2, 0.28 eV (51%) in RPBE. RPBE has no dispersion term, so can put a state that dispersion binds, as it does a large adsorbed molecule, far too high. The methods' agreement is therefore also counted without it."], "members": [{"member": "GaN", "r²SCAN+rVV10": -1.56, "HSE06-D3(BJ)": -1.68, "rev-vdW-DF2": -1.31, "RPBE": -0.67, "ωB97M-V": -1.5}, {"member": "InN", "r²SCAN+rVV10": -1.81, "HSE06-D3(BJ)": -1.88, "rev-vdW-DF2": -1.48, "RPBE": -0.83}], "agreement": {"margin": 0.03, "all methods but RPBE": {"on_each_member's_sign": {"agree": 2, "disagree": 0}, "on_each_pair's_order": {"agree": 1, "disagree": 0}}, "all methods": {"on_each_member's_sign": {"agree": 2, "disagree": 0}, "on_each_pair's_order": {"agree": 1, "disagree": 0}}, "HSE06-D3(BJ) against r²SCAN+rVV10": {"on_each_member's_sign": {"agree": 2, "disagree": 0}, "on_each_pair's_order": {"agree": 1, "disagree": 0}, "mean_difference": -0.095, "mean_absolute_difference_as_percent_of_the_mean_size": 5.6, "mean_absolute_difference_in_changes_between_members_as_percent_of_their_mean_size": 20.0}, "rev-vdW-DF2 against r²SCAN+rVV10": {"on_each_member's_sign": {"agree": 2, "disagree": 0}, "on_each_pair's_order": {"agree": 1, "disagree": 0}, "mean_difference": 0.29, "mean_absolute_difference_as_percent_of_the_mean_size": 17.2, "mean_absolute_difference_in_changes_between_members_as_percent_of_their_mean_size": 32.0}, "RPBE against r²SCAN+rVV10": {"on_each_member's_sign": {"agree": 2, "disagree": 0}, "on_each_pair's_order": {"agree": 1, "disagree": 0}, "mean_difference": 0.935, "mean_absolute_difference_as_percent_of_the_mean_size": 55.5, "mean_absolute_difference_in_changes_between_members_as_percent_of_their_mean_size": 36.0}}}, {"quantity": "the reaction energy, in eV", "methods_and_checks": ["Plane-wave PAW DFT on slabs in the DFT code, with no zero-point terms. A learned potential proposed the structures, r²SCAN+rVV10 converged them, and any other method is a single point on those. This sort of step hasn't been checked against measurements. Where 17 of our saddles' energies from the gas were set against experiments, mostly for small molecules on silicon and metals, r²SCAN+rVV10 was off by 0.38 eV on average (70% of their mean size), and too low in 16. On the same structures the error was 0.30 eV (55%) in rev-vdW-DF2, 0.28 eV (51%) in RPBE. RPBE has no dispersion term, so can put a state that dispersion binds, as it does a large adsorbed molecule, far too high. The methods' agreement is therefore also counted without it."], "members": [{"member": "GaN", "r²SCAN+rVV10": -1.04, "HSE06-D3(BJ)": -1.06, "rev-vdW-DF2": -0.57, "RPBE": 0.01, "ωB97M-V": -0.82}, {"member": "InN", "r²SCAN+rVV10": -0.95, "HSE06-D3(BJ)": -0.87, "rev-vdW-DF2": -0.47, "RPBE": 0.11}], "agreement": {"margin": 0.03, "all methods but RPBE": {"on_each_member's_sign": {"agree": 2, "disagree": 0}, "on_each_pair's_order": {"agree": 1, "disagree": 0}}, "all methods": {"on_each_member's_sign": {"agree": 0, "disagree": 1, "too_close_to_tell": 1}, "on_each_pair's_order": {"agree": 1, "disagree": 0}}, "HSE06-D3(BJ) against r²SCAN+rVV10": {"on_each_member's_sign": {"agree": 2, "disagree": 0}, "on_each_pair's_order": {"agree": 1, "disagree": 0}, "mean_difference": 0.03, "mean_absolute_difference_as_percent_of_the_mean_size": 5.0, "mean_absolute_difference_in_changes_between_members_as_percent_of_their_mean_size": 111.1}, "rev-vdW-DF2 against r²SCAN+rVV10": {"on_each_member's_sign": {"agree": 2, "disagree": 0}, "on_each_pair's_order": {"agree": 1, "disagree": 0}, "mean_difference": 0.475, "mean_absolute_difference_as_percent_of_the_mean_size": 47.7, "mean_absolute_difference_in_changes_between_members_as_percent_of_their_mean_size": 11.1}, "RPBE against r²SCAN+rVV10": {"on_each_member's_sign": {"agree": 0, "disagree": 1, "too_close_to_tell": 1}, "on_each_pair's_order": {"agree": 1, "disagree": 0}, "mean_difference": 1.06, "mean_absolute_difference_as_percent_of_the_mean_size": 106.0, "mean_absolute_difference_in_changes_between_members_as_percent_of_their_mean_size": 11.1}}}]}